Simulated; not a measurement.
{"formula": "BaWTeO5F2", "space_group": "P2_1/c", "property": "point defect", "of": {"defect": "F vacancy", "site": ["F", "4e", 0.4163, 0.0309, 0.5999]}, "method": {"name": "DD-RSH-CAM supercell at one k-point, with the atoms held where r²SCAN left them after a search in PBEsol, and corrected for its size", "program": "VASP 6.6.1, with our DFT code for the band gap and the permittivities, and pydefect 0.10.1 for the correction", "known_error": "Seven anion vacancies' levels were 0.2 eV from measured ones on average."}, "notes": ["The remaining notes are on the crystal's structure and ground state.", "In a wide-gap oxide of Ti, V, Nb, Ta, Mo or W, the gap in r²SCAN is typically 0 to 15% below the measured edge of absorption, by our tests."], "caution": "Some of these results are doubtful; see the notes after them.", "structure": {"cell": {"a": 5.488, "b": 9.968, "c": 12.33, "beta": 115.14}, "sites": [["Ba", "4e", 0.0793, 0.044, 0.3378], ["W", "4e", 0.3875, 0.2349, 0.641], ["Te", "4e", 0.4287, 0.6114, 0.5714], ["O", "4e", 0.2657, 0.736, 0.7684], ["O", "4e", 0.2885, 0.0984, 0.15], ["O", "4e", 0.2925, 0.1617, 0.7588], ["O", "4e", 0.2897, 0.5147, 0.408], ["O", "4e", 0.4083, 0.2495, 0.9852], ["F", "4e", 0.0002, 0.6715, 0.9718], ["F", "4e", 0.4163, 0.0309, 0.5999]], "relaxed_in": "r²SCAN", "starting_structure": "a measured one from the Crystallography Open Database"}, "values": {"host_band_gap_eV": 5.9, "stable_charges": [1, 0], "further_charges_may_be_stable": true, "transition_levels": [{"charges": "+1/0", "above_valence_band_eV": 4.3, "below_conduction_band_eV": 1.6}]}, "ground_state": {"method": "r²SCAN", "program": "our DFT code", "energy_above_hull_meV_per_atom": 0, "magnetic_order": "none"}, "notes_on_the_results": {"notes": ["Charges from +1 to −1 were calculated, in a supercell of 80 atoms whose images lie 11.0 Å apart. There, at one mean-value k-point, away from Γ, VASP relaxed six defect structures with PBEsol, and then, with r²SCAN, the best at each charge that the defect held. A relaxation stops, often at its first step in the second functional, once it is predicted to gain under 4 meV more in the first or 8 meV in the second, and that gain is counted. One that runs out of steps may have up to 50 meV left. The size correction (after Kumagai and Oba) uses a static permittivity of 8 to 27 by axis. Of two sites it is on the one that is lowest at a charge of +1, by 0.12 eV in PBEsol. Its other charges were started only there, and on another site its levels may differ.", "VASP then ran DD-RSH-CAM on two of the defect's structures and on the perfect cell, with the atoms held. Those are the states that were stable in r²SCAN or might become so, and the hybrid hasn't tested any other charge. The valence-band top is the perfect cell's highest level, moved by r²SCAN's step from its k-point to the true top, and the gap of 5.9 eV is DD-RSH-CAM's by our DFT code. These values leave out spin–orbit coupling, which narrows the ground state's gap by 0.05 eV. DD-RSH-CAM's share of exact exchange falls from 100% at short range to 28% at long range, which is the inverse of the crystal's electronic permittivity, and is half way between at 0.4 Å. Where a band edge is made of d levels whose shell isn't full, DD-RSH-CAM's gap can be far too wide: by 1 to 3 eV in the monoxides from MnO to NiO (Liu et al., 2020, J. Phys.: Condens. Matter 32, 015502). In our tests it is 0.7 eV too wide in TiO₂, whose shell is empty, and in LiCoO₂, whose cobalt has no moment, it is 6.5 eV where HSE06 gives 4.2.", "As the Fermi level rises through the gap, the defect's charge goes from +1 to 0. (+1/0) lies 4.30 eV above the valence-band top and 1.60 eV below the conduction-band bottom. No negative state was found to be stable in the gap (but no starting structure put a second electron into the first one's distortion).", "Counting from the valence-band top, the study from r²SCAN's energies, in HSE06's gap of 4.5 eV, has (+1/0) at 3.35 eV. That puts (+1/0) 1.19 eV below HSE06's conduction-band bottom. That study's energy at a charge of 0 isn't plain r²SCAN's, whose self-interaction tends to spread a carrier. The trapped electron's energy is taken from its orbital, as calculated in the same structure without that carrier.", "At a charge of +1, its nearest W (at first 2.12 Å away) moves about 0.05 Å outwards, and its nearest F (at first 2.50 Å away) moves about 0.65 Å inwards. At a charge of 0, with one unpaired electron and 81% of the atoms' spin on one W, its nearest W (at first 2.12 Å away) moves about 0.05 Å outwards, and its nearest F (at first 2.50 Å away) moves about 0.75 Å inwards.", "At a charge of 0, DD-RSH-CAM leaves a force of 0.7 eV/Å, net of any in the perfect cell, on an atom, so that state might gain up to some tenths of an eV by relaxing. With self-interaction taken out, the study in r²SCAN traps an electron 1.19 eV from the conduction-band bottom, at a charge of 0. Methods can differ by half an eV or more on such a carrier, even on one structure.", "The study in r²SCAN has these doubts, which the hybrid hasn't tested. With the Fermi level at the conduction-band bottom, O on F's site and a distant vacancy of O together cost 1.4 eV less, so there this vacancy may turn into such a pair."]}, "run_times": {"this_property": ["Our DFT code, r²SCAN DFPT permittivity and Born charges with their ground state (40 atoms, 16 k-points, further k-points of its own for the field's response): 40 s on 16 vCPUs (AMD EPYC).", "Our DFT code, RPA@r²SCAN dielectric matrix at one q-point with its ground state (40 atoms, 2 k-points, 2,547 empty bands, 100 eV screening cutoff): 2.4 min on 16 vCPUs (AMD EPYC).", "Our DFT code, DD-RSH-CAM single point (40 atoms, 8 k-points): 3.2 min on 16 vCPUs (AMD EPYC 9R45).", "Our DFT code, DD-RSH-CAM's screened stand-in single point with band energies (40 atoms, 8 k-points, bands at 1 k-point): 4.5 min on 16 vCPUs (AMD EPYC).", "Our DFT code, r²SCAN single point (40 atoms, 16 k-points): 24 s on 4 vCPUs (AMD EPYC).", "Our DFT code, HSE06 single point with band energies (40 atoms, 8 k-points, bands at 1 k-point): 5.1 min on 16 vCPUs (AMD EPYC).", "Our DFT code, r²SCAN single point with band energies (40 atoms, 45 k-points, bands at 4 k-points): 18 s on 16 vCPUs (AMD EPYC).", "Our DFT code, r²SCAN DFPT Γ-point phonons, permittivity and Born charges with their ground state (40 atoms, 16 k-points, further k-points of its own for the field's response): 2.2 min on 16 vCPUs (AMD EPYC).", "pydefect, finite-size charge corrections, 9 runs: 2 to 4 s each on 4 vCPUs, summing to 23 s.", "Its runs, timed or not, include those on the perfect crystal, and the semilocal search for the defect's structures."]}}